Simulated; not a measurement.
{"formula": "Na2CaP2O7", "space_group": "P-1", "property": "lattice thermal conductivity", "of": {"temperature_K": 300}, "method": {"name": "the phonons' Boltzmann equation with three-phonon, four-phonon and isotope scattering, and wave-like tunnelling between branches, on forces from r²SCAN", "program": "The DFT code, phono3py 4.13 and FourPhonon 1.3, with our own scripts for the force constants", "known_error": "In our test of r²SCAN near 300 K on 7 crystals with such strongly damped phonons, it was typically a factor of 1.4 from the measured value, and mostly too low."}, "notes": ["The conductivity is a mean over directions, for the perfect lattice as it is at 0 K, whether or not that survives to this temperature.", "The force constants were fitted to the forces in 142 randomly displaced supercells, with Born charges found by perturbation theory with r²SCAN.", "The strongest bonds set the cubic forces' share, which says little of a loosely held atom.", "The carriers' medians are weighted by the heat that each mode carries, and that of the free path needn't be the product of the other two. These medians follow whichever modes still carry the heat, so more scattering can raise them.", "Branches are counted from the lowest at each wavevector.", "The phonons' mesh has 245 wavevectors, and a listed mode's share of the heat is that of all its equivalent wavevectors together. The modes nearest Γ also stand for the longer waves that the mesh misses, so their shares, and those of the lowest frequencies, depend on the mesh. The four-phonon rates are sampled at random, so the lifetime and share of a mode that is scattered mostly that way can be far off.", "Tunnelling between branches is in the conductivity, and is left out of the shares of the heat and of the medians.", "An element's sites are numbered in the order in which the structure lists them.", "Wavevectors q are in the reciprocal axes of the conventional cell.", "The remaining notes are on the crystal's structure and ground state.", "The gap in r²SCAN is typically 20 to 30% too narrow, by our tests."], "caution": "Some of these results are doubtful; see the notes after them.", "structure": {"cell": {"a": 5.393, "b": 7.084, "c": 8.847, "alpha": 68.86, "beta": 89.38, "gamma": 89.13}, "sites": [["Na", "2i", 0.2366, 0.3695, 0.0524], ["Na", "2i", 0.27, 0.2948, 0.4844], ["Ca", "2i", 0.2339, 0.7499, 0.2172], ["P", "2i", 0.2474, 0.6179, 0.6727], ["P", "2i", 0.2914, 0.9286, 0.8102], ["O", "2i", 0.0113, 0.4473, 0.2618], ["O", "2i", 0.1592, 0.1323, 0.7488], ["O", "2i", 0.1656, 0.7695, 0.9535], ["O", "2i", 0.2722, 0.8531, 0.6563], ["O", "2i", 0.2825, 0.6294, 0.4989], ["O", "2i", 0.4329, 0.0546, 0.1639], ["O", "2i", 0.4554, 0.5021, 0.7845]], "relaxed_in": "r²SCAN", "starting_structure": "a measured one from the Crystallography Open Database"}, "values": {"conductivity_W_per_m_K": 1.4, "conductivity_by_axis_W_per_m_K": {"a": 1.4, "b": 1.5, "c": 1.3}, "principal_conductivities_W_per_m_K": [1.3, 1.3, 1.6], "isotopically_pure_conductivity_W_per_m_K": 1.4, "conductivity_in_100_nm_grains_W_per_m_K": 1.3, "conductivity_by_axis_within_one_100_nm_grain_W_per_m_K": {"a": 1.3, "b": 1.4, "c": 1.2}, "frequency_below_which_heat_is_carried_in_100_nm_grains_cm-1": {"50%": 67, "90%": 271}, "percent_of_heat_by_the_lowest_three_branches_in_100_nm_grains": 59, "lattice_thermal_diffusivity_mm2_per_s": 0.64, "isochoric_heat_capacity_MJ_per_m3_K": 2.19, "heat_carriers": {"median_free_path_nm": 5.6, "median_speed_km_per_s": 2.6, "median_lifetime_ps": 2.1, "percent_of_heat_capacity_that_carries_half_the_heat": 0.95}, "frequency_below_which_heat_is_carried_cm-1": {"50%": 62, "90%": 256}, "percent_of_heat_by_frequency_cm-1": {"0 to 100": 71, "100 to 200": 15, "200 to 300": 7, "300 to 400": 1, "400 to 500": 0, "500 to 600": 3, "over 600": 3}, "percent_of_heat_by_branch": {"1": 19, "2": 27, "3": 17, "4": 4, "5": 3, "6": 1, "7 to 72": 29}, "modes_that_carry_the_most_heat": [{"branch": 3, "at": "q = (0, 1/7, 0)", "equivalent_wavevectors": 2, "frequency_cm-1": 36, "speed_km_per_s": 5.3, "lifetime_ps": 7.3, "percent_of_heat": 3.7}, {"branch": 2, "at": "q = (0, 1/7, 0)", "equivalent_wavevectors": 2, "frequency_cm-1": 28, "speed_km_per_s": 4.2, "lifetime_ps": 11, "percent_of_heat": 3.6}, {"branch": 1, "at": "q = (0, 1/7, 0)", "equivalent_wavevectors": 2, "frequency_cm-1": 24, "speed_km_per_s": 4.0, "lifetime_ps": 9.8, "percent_of_heat": 2.9}, {"branch": 2, "at": "q = (1/7, 0, 0)", "equivalent_wavevectors": 2, "frequency_cm-1": 32, "speed_km_per_s": 3.4, "lifetime_ps": 7.4, "percent_of_heat": 2.2}, {"branch": 2, "at": "q = (0, 1/7, 1/5)", "equivalent_wavevectors": 2, "frequency_cm-1": 30, "speed_km_per_s": 3.8, "lifetime_ps": 6.3, "percent_of_heat": 1.9}, {"branch": 2, "at": "q = (0, 0, 1/5)", "equivalent_wavevectors": 2, "frequency_cm-1": 23, "speed_km_per_s": 3.0, "lifetime_ps": 9.8, "percent_of_heat": 1.8}, {"branch": 3, "at": "q = (1/7, 0, 0)", "equivalent_wavevectors": 2, "frequency_cm-1": 49, "speed_km_per_s": 4.4, "lifetime_ps": 3.5, "percent_of_heat": 1.7}, {"branch": 3, "at": "q = (0, 1/7, 1/5)", "equivalent_wavevectors": 2, "frequency_cm-1": 47, "speed_km_per_s": 4.8, "lifetime_ps": 3.5, "percent_of_heat": 1.7}], "heat_capacity_weighted_anharmonic_linewidth_percent_of_frequency": 4.7, "cubic_forces_at_classical_thermal_displacements_percent_of_harmonic": 14, "four_phonon_percent_of_heat_carrying_phonons_scattering": 22, "tunnelling_percent_of_conductivity": 36}, "ground_state": {"method": "r²SCAN", "program": "dft", "energy_above_hull_meV_per_atom": 1, "magnetic_order": "none"}, "notes_on_the_results": {"notes": ["The direction of the lowest principal value lies 25° from c.", "The conductivity would be 22% higher without four-phonon scattering, and unchanged in the relaxation-time approximation.", "Our own correction for the longest sound waves, which phono3py's mesh samples poorly, gives 10% of the conductivity.", "The grains' walls are taken to scatter every phonon. The conductivity in grains includes 0.51 W/(m K) of tunnelling, which was calculated again with the walls' scattering added to the modes' widths. The values by axis within one grain include tunnelling.", "Tunnelling isn't calculated again for the mean values without four-phonon scattering and with one isotope of each element, but is held at 0.51 W/(m K).", "By the fitted force constants, the lowest optical mode at Γ is 68 cm⁻¹, with 56% of its kinetic energy on O (19% on O1 and 14% on O7), 19% on Na (13% on Na2), 13% on P and 11% on Ca; and the lowest mode of the waves that double the cell, at q = (0, 1/2, 1/2), is 42 cm⁻¹, with 50% of its kinetic energy on O (15% on O2 and 12% on O5), 19% on Na (16% on Na2), 17% on P (11% on P2) and 14% on Ca. A mode can be low because its atoms are heavy, so these shares needn't show which atom is held most loosely.", "At 300 K its phonons are strongly damped. Heat then also shifts their frequencies, which is left out, and can change the value by a third or more.", "A separate calculation of its harmonic spectrum, by frozen waves, found no imaginary mode at its own wavevectors."]}, "run_times": {"this_property": ["Drawing of randomly displaced supercells: 5 s on 4 vCPUs (AMD EPYC).", "r²SCAN single point, 144 runs: from 7 s (120 atoms, 3 k-points) to 27 s (120 atoms, 6 k-points) on 16 vCPUs (AMD EPYC), summing to 28 min.", "r²SCAN single point, 2 runs (72 atoms, 3 k-points): 13 to 15 s each on 4 vCPUs (AMD EPYC).", "r²SCAN DFPT permittivity and Born charges with their ground state (24 atoms, 36 k-points, further k-points of its own for the field's response): 22 s on 16 vCPUs (AMD EPYC).", "phono3py and FourPhonon, phonon Boltzmann transport with three-phonon scattering and randomly sampled four-phonon processes, after a fit of force constants to given forces (24 atoms, 245 three-phonon q-points): 17 min on 16 vCPUs (AMD EPYC).", "Together these used 12 vCPU-hours."]}}